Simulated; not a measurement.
{"formula": "CrFe3", "space_group": "Pm-3n", "property": "optical response and colour of a metal", "method": {"name": "r²SCAN", "program": "dft", "known_error": "In our tests on 21 metals, its reflectance near 633 nm missed the measured one by 4 percentage points in the median, but by 19 to 28 in copper, TiN and AuAl₂, and in an earlier test by 38 in VN."}, "notes": ["The spectrum is that of independent particles, without local fields or spin–orbit coupling. The free electrons' damping isn't calculated, but taken as 0.1 eV. The transitions between bands are smeared by 0.1 eV, and their lifetimes, which would smooth peaks and dips, are left out.", "A reflectance is a flat surface's at normal incidence, and the colour is that of its mirror reflection in daylight. They and ε are means over polarisations. The film is free-standing and has that mean ε, and the sunlight is AM1.5G. The sphere is far smaller than the wavelength, and a value for a range is a mean over photon energy. The dip is the lowest clear local minimum from 390 to 750 nm, and its place is only rough.", "These are the figures of the magnetic order that is given, and can change much with that order. The plasma energy and colour can be far off if the moments are false.", "The lowest plasmon is taken as the first energy at which ε₁ rises through zero with an ε₂ under 2, or under 5 if that zero is sharp. The strongest peak of energy loss can lie far higher. Over 8 eV ε₁ often grazes zero, so the plasmon can be many eV wide, and another zero could have counted. Its energy hasn't been tested against measurement.", "The remaining notes are on the crystal's structure and ground state.", "r²SCAN puts the magnetic metals Cr, Fe and Co too low in energy beside many of their compounds, so one that has been made can seem unstable, most of all where that element is among its competing phases.", "r²SCAN can give a metal moments that are too large, or that the real one lacks, and can choose the wrong order."], "values": {"unscreened_plasma_energy_of_free_electrons_eV": 3.54, "lowest_plasmon_eV": 11.41, "interband_onset_eV": null, "reflectance_percent": {"450 nm": 53, "550 nm": 60, "633 nm": 63, "650 nm": 64}, "permittivity_at_633_nm": {"ε1": -3.1, "ε2": 34}, "dip_in_reflectance": {"wavelength_nm": 450, "reflectance_percent": 53}, "interband_ε2": {"0.5 eV": 30, "0.75 eV": 33, "1 eV": 24, "1.25 eV": 28, "1.5 eV": 46, "2 eV": 32, "3 eV": 21, "5 eV": 7.8}, "plasmonic_quality_−ε1/ε2_at_633_nm": 0.09, "colour_CIELAB": {"L*": 82, "a*": 0, "b*": 5, "C*": 5}, "sunlight_absorbed_by_an_opaque_piece_percent": 41, "daylight_through_a_10_nm_film_percent": 15, "absorption_of_a_small_sphere_in_water_um2_per_um3": {"400 to 700 nm": 11, "700 to 1350 nm": 2.7}, "mean_interband_ε2_from_800_to_2500_nm": 31}, "structure": {"cell": {"a": 4.599}, "sites": [["Cr", "2a", 0, 0, 0], ["Fe", "6c", 0.25, 0, 0.5]], "relaxed_in": "r²SCAN", "starting_structure": "a calculated one from the Alexandria database"}, "ground_state": {"method": "r²SCAN", "program": "dft", "energy_above_hull_meV_per_atom": 100, "magnetic_order": "ferrimagnetic"}, "notes_on_the_results": {"notes": ["The mean ε₁ first rises through zero at 0.56 eV, but with an ε₂ of 37 that is too damped to count as a plasmon. The lowest zero that is sharp, or has little loss, is the plasmon at 11.41 eV.", "Up to 8 eV, the mean ε₂ of the transitions between bands has local peaks of 47 at 1.6 eV and 6.1 at 7.3 eV. It is already over 1 at 0.3 eV, the lowest energy that is looked at, so no onset is given. A clear window, in which it stays under 1 just above the plasmon, is looked for only where the plasmon lies under 5 eV.", "The absorption of a small sphere of it in water has no strong, clear peak between 0.5 and 5 eV, but rises to 66 μm² per μm³ by 5 eV. The sphere's plasmon needs ε₁ near −3.5 and a small ε₂."]}, "run_times": {"this_property": ["r²SCAN single point with independent-particle optics (8 atoms, 11×11×11 k-mesh, 140 bands, k·p interpolation between the k-points, spin-polarised): 2.4 min on 4 vCPUs (AMD EPYC)."]}}